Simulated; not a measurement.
{"formula": "CsTl2InCl6", "space_group": "R-3", "property": "refractive index and optical absorption", "method": {"name": "r²SCAN+rVV10 by independent particles, moved to HSE06's gap, without excitons, local fields, phonons or spin–orbit coupling", "program": "dft", "known_error": "In our tests on 54 crystals with direct gaps over 1.2 eV, it missed the refractive index measured below the gap by 3% on average, while Abbe numbers were about a quarter too high, and absorption near the edge was often only half the measured."}, "notes": ["If p, d or f levels of Tl form a band edge, spin–orbit coupling mixes them, which can brighten a weak or forbidden transition, though not one that parity forbids.", "The onsets rest on HSE06's gap, which is too narrow in such halides, and leave out excitons, which lower a real edge and so take back part of that error. In our tests on five, that gap lay from 1.5 eV under the measured edge of absorption to 0.3 above it.", "In our tests on five halides of Tl or Pb, HSE06's gap with the coupling was 0.4 to 1.0 eV narrower than the measured one.", "Coordinates of k are in the reciprocal axes of the conventional cell.", "The remaining notes are on the crystal's structure and ground state.", "Without spin–orbit coupling, the gap in r²SCAN+rVV10 of a halide of Tl or Pb is typically about 10% too narrow."], "caution": "Some of these results are doubtful; see the notes after them.", "structure": {"cell": {"a": 8.24, "c": 16.93}, "sites": [["Cs", "3a", 0, 0, 0], ["Tl", "6c", 0, 0, 0.2698], ["In", "3b", 0, 0, 0.5], ["Cl", "18f", 0.0161, 0.2562, 0.5872]], "relaxed_in": "r²SCAN+rVV10", "starting_structure": "a calculated one from the Alexandria database"}, "values": {"refractive_index_at_long_wavelengths": 1.8, "electronic_permittivity": 3.25, "refractive_index_at_589_nm": 1.84, "birefringence_at_long_wavelengths": 0.004, "birefringence_at_589_nm": 0.004, "abbe_number": 29, "onset_of_direct_absorption_at_1_per_μm_eV": 5.05, "onset_above_band_gap_eV": 0.28, "onset_of_direct_absorption_at_10_per_μm_eV": 5.11, "direct_absorption_at_589_nm_per_μm": 0, "efficiency_of_an_ideal_solar_cell_0.5_μm_thick_by_direct_absorption_percent": 0.0}, "ground_state": {"method": "r²SCAN+rVV10", "program": "dft", "energy_above_hull_meV_per_atom": 60, "magnetic_order": "none"}, "notes_on_the_results": {"notes": ["Every transition is moved up by 0.70 eV, which makes the least direct gap 4.88 eV, as in HSE06. The band gap in HSE06 is 4.77 eV, and without phonons nothing is absorbed between the two.", "The transition across r²SCAN+rVV10's least direct gap, at the zone-boundary point k = (0, 0, 1.5), is forbidden or nearly so: its Kane energy 2|p|²/m is under 0.01 eV. The first transition at that point whose mean Kane energy is 1 eV or more lies 1.05 eV higher.", "The polarisations' onsets lie close together: their spread, from where one reaches 1 per μm to where all do, is 0.02 eV.", "Up to 12 eV, the mean ε₂, smoothed by 0.1 eV, has peaks of 0.84 at 5.2 eV, 6.7 at 7.6 eV and 3.8 at 9.9 eV.", "Spin–orbit coupling, which is left out, narrows the least direct gap by 0.18 eV, and may move the onsets by as much.", "The remaining notes are on the crystal's structure and ground state.", "The crystal's relaxation moved far from the starting structure.", "The crystal's relaxation began in space group R3 with 10 atoms in the primitive cell, and ended within 0.03 Å of the higher symmetry of space group R-3."]}, "run_times": {"this_property": ["HSE06 single point with band energies (10 atoms, 3×3×3 k-mesh, bands at 3 k-points): 18 s on 16 vCPUs (Intel Xeon).", "r²SCAN+rVV10 single point with independent-particle optics (10 atoms, 4×4×4 k-mesh, 103 bands, k·p interpolation between the k-points): 64 s on 4 vCPUs (Intel Xeon).", "r²SCAN+rVV10 single point with independent-particle optics (10 atoms, 4×4×4 k-mesh, 1 k-point for the optics, 28 empty bands): 51 s on 4 vCPUs (Intel Xeon).", "Together these used 12 vCPU-minutes."]}}